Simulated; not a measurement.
{"formula": "MnPt3", "space_group": "Pm-3m", "property": "orbital make-up of the electronic states", "method": {"name": "r²SCAN, with Löwdin's projections of the states", "program": "our DFT code", "known_error": "In our tests on 61 crystals, our DFT code and VASP agreed within 0.05 eV on a centre and 1 point on a share nine times in ten, but another choice of orbitals often changes a share by 10 to 60% of itself, and typically moves a centre by 0.1 eV, or by 0.3 for an early metal's d and 0.7 for a metal's p."}, "notes": ["Our DFT code projects the states on free atoms' orbitals, made orthogonal by Löwdin's method, and our own script averages over energy, so counts and shares are approximate.", "A shell's centre is the mean energy of the middle 80% of its filled states, over all its element's atoms, and its marks are the means around their 10% and 90% points. Its count includes its share of the bonds, so a formally empty shell has one too.", "Energies are from the Fermi level, and states are counted down to −12 eV. A shell may have gaps between its marks, so its centre is a mean and needn't be a level. Weight in a distant band can pull a mark far out, and the centre too.", "Densities of states are of both spins, and are converged to about 5%, except beside narrow peaks and in dips. Those at the Fermi level are averaged over about 0.1 eV, so beside a steep edge they take in its tail.", "The rest of the states lies in shells that aren't named, such as most elements' outer s, or in no orbital, as between the atoms. Most metals' empty p shells aren't projected on, so their neighbours' counts and shares take in part of that weight.", "These states are calculated without spin–orbit coupling, which would split Pt 5d.", "The remaining notes are on the crystal's structure and ground state.", "r²SCAN can give a metal moments that are too large, or that the real one lacks, and can choose the wrong order."], "caution": "The crystal's structure or ground state is in some doubt; see the notes after the results.", "structure": {"cell": {"a": 3.909}, "sites": [["Mn", "1a", 0, 0, 0], ["Pt", "3c", 0, 0.5, 0.5]], "relaxed_in": "r²SCAN", "starting_structure": "a measured one from the Crystallography Open Database"}, "values": {"filled_shells": {"Mn 3d": {"electrons_per_atom": 5.5, "centre_eV": -2.84, "lower_mark_eV": -5.2, "upper_mark_eV": -0.9}, "Pt 5d": {"electrons_per_atom": 9.0, "centre_eV": -3.46, "lower_mark_eV": -5.9, "upper_mark_eV": -1.0}}, "states_at_the_fermi_level_per_eV_per_atom": 0.72, "mean_states_per_eV_per_atom_in_ranges_from_the_fermi_level": {"−1.5 to 0 eV": 1.07, "−0.3 to 0 eV": 0.68, "0 to 0.3 eV": 0.68, "0 to 1.5 eV": 0.33}, "shares_at_the_fermi_level_percent": {"Pt 5d": 82, "Mn 3d": 7, "the rest": 12}, "states_at_the_fermi_level_per_eV_per_atom_of_its_element": {"Mn 3d": 0.2, "Pt 5d": 0.78}}, "ground_state": {"method": "r²SCAN", "program": "our DFT code", "energy_above_hull_meV_per_atom": 0, "magnetic_order": "ferromagnetic"}, "notes_on_the_results": {"notes": ["Within 1.5 eV of the Fermi level the density of states, per eV and atom and averaged over about 0.1 eV, is highest (1.72) at −0.80 eV. Within 1.5 eV of the Fermi level it is lowest (0.12) at +1.35 eV.", "The remaining notes are on the crystal's structure and ground state.", "Learned potentials relaxed some other structures of this formula and put them higher, and DFT didn't calculate them, so one may still be lower."]}, "run_times": {"this_property": ["Our DFT code, r²SCAN single point with density of states (4 atoms, 9×9×9 k-mesh, 17×17×17 k-mesh for the density of states, spin-polarised): 24 s on 4 vCPUs (AMD EPYC)."]}}